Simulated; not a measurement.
{"formula": "SrGeO3", "space_group": "P2_1/c", "property": "electric field gradients and quadrupole couplings", "method": {"name": "r²SCAN", "program": "dft", "known_error": "In our tests on 74 crystals, 83 quadrupole couplings of various elements lay typically 10% from the measured ones, and within 25% four times in five, though small ones can be far off."}, "notes": ["The gradients are for atoms at rest. Vzz is the tensor's principal value of largest size. A coupling is the size of eQVzz/h, for the isotope's tabulated quadrupole moment Q (Stone, IAEA, INDC(NDS)-0833, 2021). A site's number counts its element's sites in the structure's order.", "The remaining notes are on the crystal's structure and ground state.", "The gap in r²SCAN is typically 20 to 30% too narrow, by our tests."], "caution": "The crystal's structure or ground state is in some doubt; see the notes after the results.", "values": {"sites": {"Sr": {"Vzz_1e21_V_per_m2": 5.19, "asymmetry": 0.8, "isotope": "87Sr", "quadrupole_coupling_size_MHz": 38.3, "highest_NQR_line_MHz": 6.04}, "Ge": {"Vzz_1e21_V_per_m2": 15.5, "asymmetry": 0.76, "isotope": "73Ge", "quadrupole_coupling_size_MHz": 73.4, "highest_NQR_line_MHz": 11.7}, "O1": {"Vzz_1e21_V_per_m2": 10.2, "asymmetry": 0.09, "Vzz_axis": "towards a neighbouring Ge", "isotope": "17O", "quadrupole_coupling_size_MHz": 6.32, "highest_NQR_line_MHz": 1.89}, "O2": {"Vzz_1e21_V_per_m2": 8.49, "asymmetry": 0.74, "Vzz_axis": "at 39° to its shortest bond (to Ge)", "isotope": "17O", "quadrupole_coupling_size_MHz": 5.25, "highest_NQR_line_MHz": 1.45}, "O3": {"Vzz_1e21_V_per_m2": 10.0, "asymmetry": 0.16, "Vzz_axis": "towards a neighbouring Ge", "isotope": "17O", "quadrupole_coupling_size_MHz": 6.2, "highest_NQR_line_MHz": 1.85}}}, "structure": {"cell": {"a": 5.76, "b": 7.139, "c": 8.51, "beta": 122.1}, "sites": [["Sr", "4e", 0.1203, 0.0724, 0.3681], ["Ge", "4e", 0.3776, 0.581, 0.5852], ["O", "4e", 0.1057, 0.7317, 0.4599], ["O", "4e", 0.3066, 0.1094, 0.917], ["O", "4e", 0.4721, 0.5191, 0.805]], "relaxed_in": "r²SCAN", "starting_structure": "a calculated one from the Open Quantum Materials Database"}, "ground_state": {"method": "r²SCAN", "program": "dft", "energy_above_hull_meV_per_atom": 91, "magnetic_order": "none"}, "notes_on_the_results": {"notes": ["By Löwdin's projections, O1's p orbital along the axis of Vzz holds 1.51 electrons, and the two across it 1.76 each on average; O2's p orbital along the axis of Vzz holds 1.54 electrons, and the two across it 1.74 each on average; O3's p orbital along the axis of Vzz holds 1.51 electrons, and the two across it 1.76 each on average. These counts move charge from anions to cations, so they compare only between sites with like neighbours, and to about 0.03 electron. In our tests such counts followed large changes of a gradient, but not always those of about 10%.", "The remaining notes are on the crystal's structure and ground state.", "The crystal lies 91 meV per atom above another structure of this formula, a measured one (COD 1530475) in space group P-1."]}, "run_times": {"this_property": ["r²SCAN single point with electric field gradients (20 atoms, 126 k-points): 5 s on 16 vCPUs (AMD EPYC).", "r²SCAN single point (20 atoms, 126 k-points): 12 s on 16 vCPUs (AMD EPYC).", "Together these used 4.5 vCPU-minutes."]}}